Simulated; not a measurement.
{"reaction": "HfCl3(NHiPr) → HfCl3 + NHiPr", "what": "Loss of NHiPr from trichloro(isopropylamido)hafnium as a radical, in the gas", "ligands": {"NHiPr": "isopropylamido"}, "about": "Each species is calculated as one uncharged molecule in vacuum, in its lowest form found, whatever its form in a real solid, liquid or vapour. Molecules are chosen to fill series, and some have never been made.", "series": ["Loss of NHiPr from MCl3(NHiPr) as a radical, in the gas", "Loss of X from HfCl3X as a radical, in the gas"], "method": {"program": "The DFT code, in Gaussian basis sets, with all electrons and scalar relativity (X2C).", "structures": "Shapes, conformers and spins were searched with the learned potential OrbMol-v2. The lowest few of each spin were then relaxed in PBE0-D3(BJ), which also gave the harmonic vibrations. That used x2c-TZVPPall on C and H, and the energies' basis on other atoms.", "energies": "Single points on those structures, each with a search for lower electronic states, in x2c-TZVPPall (quadruple zeta from K on) with added diffuse functions, and with no counterpoise correction. Open shells are unrestricted, and so is a singlet where that lowers it. Each species has the spin that is lowest in ωB97M-V, which is the main method. ωB97M(2) is a double hybrid. Its second-order term can fail badly for a partly filled d shell, above all in the first row.", "CCSD(T)": "On restricted Hartree–Fock orbitals, in x2c-TZVPPall, plus MP2's change on going to x2c-QZVPPall with added diffuse functions. Hf to Hg instead have cc-pwCVTZ-PP and cc-pwCVQZ-PP, with core potentials. The valence is correlated, with any shells just under it, and the rest is frozen. It isn't extrapolated to a complete basis.", "thermal_terms": "An ideal gas at 1 bar, of rigid rotors with PBE0-D3(BJ)'s unscaled harmonic vibrations. The entropy of modes under about 100 cm⁻¹ is damped by Grimme's formula. Only one conformer counts, so entropies and free energies of floppy molecules are rough. All the methods share these terms, and the spin–orbit shift.", "charges_and_bond_orders": "Intrinsic charges and spin populations come from the DFT code's own form of intrinsic atomic orbitals, and bond orders are Wiberg–Mayer indices in similar orbitals.", "spin_orbit_coupling": "Its shift is that of self-consistent two-component PBE0, in a triple-zeta basis with spin–orbit core potentials on heavy atoms. A light degenerate radical has its first-order lowering instead, and a free F, Cl or Br atom has its hydride's shift plus that lowering (an atom's from the DFT code's built-in PBE atom)."}, "check_against_measurements": "This reaction counts as unchecked, as the check had too few cases like it. On 30 measured transition metals' bond enthalpies (nearly all to F, Cl or methyl, and none of them to Zr or Hf), ωB97M-V is off by a mean of 18 kJ/mol (4.8%), and passes the marks that were set beforehand.", "check_of_the_search": "Of 139 random reactions that were searched again, with 2.5 times the effort and other random starts, 0 of 263 species and 2 of 32 saddles came out over 4 kJ/mol lower. The largest fall in a barrier was 41 kJ/mol (13%). The reaction enthalpies moved by a mean of 0.1 kJ/mol (0.04%). That leaves out 1 whose repeat hadn't ended.", "products_less_reactants": {"enthalpy_at_298_K_kJ_per_mol": {"ωB97M-V": 428.8, "PBE0-D3(BJ)": 418.4, "r²SCAN-D4": 412.0, "ωB97M(2)": 436.9, "CCSD(T)": 436.3}, "agreement": "The 5 values agree on its sign. They span 25 kJ/mol, or 6% of ωB97M-V's.", "its_parts_kJ_per_mol": {"ωB97M-V electronic energy": 439.8, "spin–orbit shift": -0.5, "PBE0-D3(BJ) zero-point energy": -10.9, "heating to 298 K": 0.4}, "PBE0-D3(BJ)_entropy_at_298_K_J_per_mol_K": 186, "ωB97M-V_Gibbs_energy_at_1_bar_kJ_per_mol": {"298 K": 373, "500 K": 333, "700 K": 294}, "D3(BJ)_dispersion's_part_of_PBE0's_value_kJ_per_mol": 15.8}, "the_broken_bond_in_PBE0-D3(BJ)": {"ligand": "NHiPr", "distances_Å": {"Hf–N": 1.968}, "bond_order": 1.16, "relaxed_force_constant_N_per_m": 381, "ligand's_intrinsic_charge_e": -0.21, "ligand's_Bader_charge_e": -0.49, "electronic_energy_to_part_the_unrelaxed_fragments_kJ_per_mol": 455, "their_relaxation_afterwards_kJ_per_mol": {"the rest": -21, "the ligand": -6}}, "ceilings_on_the_rate": {"method": "A rough ceiling, as no path was searched: the equilibrium constant, times the rate at which the two products would rejoin if every collision of hard spheres 5 Å across did so, and at most kT/h. A barrier to rejoining, a change of spin or the need to line up makes the real rate lower, perhaps by powers of ten. It's the forward rate alone, in the high-pressure limit, so a small molecule at a reactor's pressure can be far slower, and a surface far faster. The rates aren't checked against measurements, and an error of 10 kJ/mol changes one 8-fold at 300 °C. The methods share their entropies, whose error can be tenfold too, and isn't in the spread.", "200 °C": {"log10_of_the_rate_per_s": {"ωB97M-V": -27.6, "PBE0-D3(BJ)": -26.5, "r²SCAN-D4": -25.8, "ωB97M(2)": -28.5, "CCSD(T)": -28.5}, "spread_across_methods_in_powers_of_ten": 2.8, "in_ωB97M-V": {"set_by": "the products' parting", "ΔH_kJ_per_mol": 427, "log10_of_the_prefactor_of_exp(−ΔH/RT)_per_s": 19.5}}, "300 °C": {"log10_of_the_rate_per_s": {"ωB97M-V": -19.4, "PBE0-D3(BJ)": -18.4, "r²SCAN-D4": -17.8, "ωB97M(2)": -20.1, "CCSD(T)": -20.0}, "spread_across_methods_in_powers_of_ten": 2.3, "in_ωB97M-V": {"set_by": "the products' parting", "ΔH_kJ_per_mol": 426, "log10_of_the_prefactor_of_exp(−ΔH/RT)_per_s": 19.4}}, "400 °C": {"log10_of_the_rate_per_s": {"ωB97M-V": -13.5, "PBE0-D3(BJ)": -12.7, "r²SCAN-D4": -12.2, "ωB97M(2)": -14.2, "CCSD(T)": -14.1}, "spread_across_methods_in_powers_of_ten": 1.9, "in_ωB97M-V": {"set_by": "the products' parting", "ΔH_kJ_per_mol": 425, "log10_of_the_prefactor_of_exp(−ΔH/RT)_per_s": 19.4}}}, "species": [{"species": "HfCl3(NHiPr)", "name": "trichloro(isopropylamido)hafnium", "formula": "C3H8Cl3HfN", "spin": "singlet", "starts_relaxed": {"by the learned potential": 24, "by DFT, until clearly higher": 2}, "in_PBE0-D3(BJ)": {"bonds_to_the_centre": [{"ligand": "Cl", "count": 1, "distances_Å": {"Hf–Cl": 2.321}, "bond_order": 1.05, "relaxed_force_constant_N_per_m": 245, "ligand's_intrinsic_charge_e": -0.34}, {"ligand": "Cl", "count": 2, "distances_Å": {"Hf–Cl": 2.332}, "bond_order": 0.99, "relaxed_force_constant_N_per_m": 236, "ligand's_intrinsic_charge_e": -0.37}, {"ligand": "NHiPr", "count": 1, "distances_Å": {"Hf–N": 1.968}, "bond_order": 1.16, "relaxed_force_constant_N_per_m": 381, "ligand's_intrinsic_charge_e": -0.21}], "angles_degrees": {"Cl–Hf–Cl": [109, 113], "Cl–Hf–N": [107]}, "centre's_charge_e": {"intrinsic": 1.28, "Bader": 2.43}, "dipole_moment_D": 3.2, "highest_filled_level_eV": -7.65, "orbital_gap_eV": 6.17, "zero_point_energy_kJ_per_mol": 297.7, "entropy_at_298_K_J_per_mol_K": 473, "strongest_harmonic_infrared_bands_[cm⁻¹,km/mol]": [[383, 160], [538, 76], [1095, 87], [1189, 44], [1426, 63]], "atoms_Å": "Hf 0.000 0.000 0.000; Cl -0.824 0.974 -1.938; Cl 0.350 1.527 1.728; Cl 1.956 -1.221 -0.347; C -1.118 -3.553 1.530; C -1.150 -2.068 1.851; C -2.189 -1.728 2.905; N -1.356 -1.275 0.639; H -0.347 -3.772 0.791; H -0.918 -4.142 2.427; H -2.082 -3.873 1.125; H -0.164 -1.791 2.251; H -2.008 -2.285 3.826; H -3.190 -1.986 2.547; H -2.172 -0.662 3.134; H -2.248 -1.471 0.202"}}, {"species": "HfCl3", "name": "hafnium trichloride", "formula": "Cl3Hf", "spin": "doublet", "⟨S²⟩_in_ωB97M-V": 0.751, "starts_relaxed": {"by the learned potential": 16, "by DFT, until clearly higher": 5}, "in_PBE0-D3(BJ)": {"bonds_to_the_centre": [{"ligand": "Cl", "count": 3, "distances_Å": {"Hf–Cl": 2.307}, "bond_order": 1.06, "relaxed_force_constant_N_per_m": 251, "ligand's_intrinsic_charge_e": -0.33}], "angles_degrees": {"Cl–Hf–Cl": [120]}, "centre's_charge_e": {"intrinsic": 1.0, "Bader": 1.93}, "centre's_intrinsic_spin_population": 1.05, "dipole_moment_D": 0.0, "highest_filled_level_eV": -6.13, "orbital_gap_eV": 3.63, "zero_point_energy_kJ_per_mol": 8.3, "entropy_at_298_K_J_per_mol_K": 347, "strongest_harmonic_infrared_bands_[cm⁻¹,km/mol]": [[393, 173]], "atoms_Å": "Hf 0.000 0.000 0.000; Cl 0.525 -2.243 0.124; Cl -2.089 0.659 -0.722; Cl 1.567 1.585 0.594"}}, {"species": "NHiPr", "name": "isopropylaminyl radical", "formula": "C3H8N", "smiles": "CC(C)[NH]", "spin": "doublet", "⟨S²⟩_in_ωB97M-V": 0.754}], "run_times": ["search over shapes, conformers and spins, with the learned potential OrbMol-v2, 3 runs (4 to 16 atoms): 13 to 73 s each on 4 vCPUs (AMD EPYC).", "PBE0-D3(BJ) relaxations and vibrations, in the DFT code (16 atoms): 482 s on 8 vCPUs (AMD EPYC).", "single points in four functionals, with PBE0's charges and bond orders, in the DFT code (16 atoms): 158 s on 8 vCPUs (AMD EPYC).", "PBE0-D3(BJ) relaxations and vibrations, in the DFT code, 2 runs (4 to 12 atoms): 43 to 500 s each on 4 vCPUs (AMD EPYC).", "single points in four functionals, with PBE0's charges and bond orders, in the DFT code, 2 runs (4 to 12 atoms): 61 to 69 s each on 4 vCPUs (AMD EPYC).", "PBE0 single points without and with spin–orbit coupling, in the DFT code (16 atoms): 17 s on 8 vCPUs (AMD EPYC).", "CCSD(T) in a triple-zeta basis, and MP2 in a quadruple-zeta one, in the DFT code (16 atoms): 358 s on 32 vCPUs (AMD EPYC).", "PBE0 single points without and with spin–orbit coupling, in the DFT code, 2 runs (4 to 12 atoms): 28 to 42 s each on 4 vCPUs (AMD EPYC).", "CCSD(T) in a triple-zeta basis, and MP2 in a quadruple-zeta one, in the DFT code, 2 runs (4 to 12 atoms): 118 to 126 s each on 8 vCPUs (AMD EPYC).", "PBE0-D3(BJ) single points of the two unrelaxed fragments, in the DFT code (4 atoms): 14 s on 8 vCPUs (AMD EPYC)."]}